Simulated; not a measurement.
{"material": "amorphous Si₅₆Al₃₂Sr₁₂ oxide", "family": "silicate, aluminate and oxynitride glasses", "design": {"Al": 32, "Mg": 0, "Sr": 12, "La": 0, "Y": 0, "Sc": 0, "Ta": 0, "Ti": 0, "nitrogen": 0}, "nominal_atomic_percent": {"Si": 20.59, "Al": 11.77, "Sr": 4.41, "O": 63.23}, "method": "A learned potential (a NEP fitted to r²SCAN) cooled 16 melts of about 398 atoms from 3760 K at 7 K/ps in LAMMPS. Anions were kept from pairing in the melts, and any percentage of N in the name is of the anions. The densities and neighbours are the potential's, at 300 K, over the 16 that stayed amorphous. The mean coordination counts the anions around a cation, which lie within 2.4 Å of Al, 2.1 Å of Si and 3.3 Å of Sr. The neighbours are counted in the same way. The rest are means over small cells, which the potential quenched faster. r²SCAN in the DFT code relaxed the atoms without spin, in a cell whose volume the potential had set, and HSE06 was run on the result. A gap lies between a cell's highest filled and lowest empty levels at Γ, so tail and defect states count. The formation energy is from the elements' crystals and O₂ and N₂ molecules, with no correction. The quench is many orders of magnitude faster than any real melt's, and the glass has no hydrogen or pores, so a deposited film may be denser or lighter. This composition may crystallise or unmix when it is really melted.", "check_against_measurements": {"summary": "This method's density was compared with 56 measurements on bulk silicate, aluminate and oxynitride glasses, of which 23 were new after the potential's last refit. It was 4% low on average and 11% low at worst, in the only glass with Ta, and a change between two glasses was off by 3.7% (root mean square). Only one glass had Ti, and every one with nitrogen also had Mg, Sr, Sc, Y or La. The number density is the same quantity over the known mean mass, so it has the same errors. No deposited film was compared, and nor was any gap, formation energy or coordination number.", "properties": {"density": {"bar": "met", "least_change_taken_as_resolved": "8%"}, "number density": {"bar": "met", "least_change_taken_as_resolved": "8%"}}}, "density_g_per_cm3": {"mean": 2.665, "standard_error": 0.01}, "atoms_per_nm3": {"mean": 69.973, "standard_error": 0.252}, "mean_coordination": {"mean": 4.409, "standard_error": 0.012}, "formation_energy_ev_per_atom": {"mean": -3.048, "standard_error": 0.004}, "r2scan_gap_ev": {"mean": 4.462, "standard_error": 0.159}, "hse06_gap_ev": {"mean": 5.549, "standard_error": 0.16}, "each_glass_density_g_per_cm3": [2.702, 2.601, 2.661, 2.688, 2.667, 2.651, 2.607, 2.645, 2.715, 2.713, 2.595, 2.697, 2.663, 2.709, 2.653, 2.675], "neighbours": {"Al": {"O": {"number": 4.121, "distance_angstrom": 1.783}}, "Si": {"O": {"number": 4.0, "distance_angstrom": 1.629}}, "Sr": {"O": {"number": 7.085, "distance_angstrom": 2.722}}}, "small_cells": {"asked": 6, "relaxed": 6, "with_hse06": 6, "whose_relaxation_ended_early": 0, "with_crystalline_order": 0}, "run_times": ["a learned potential's quench at 7 K/ps in LAMMPS, 4 melts to a run, 4 runs (397 to 400 atoms): 3,598 to 3,766 s each on 4 vCPUs (AMD EPYC).", "a learned potential's quench of 6 small cells in LAMMPS (82 atoms): 217 s on 4 vCPUs (AMD EPYC).", "r²SCAN relaxation, 6 runs (79 to 84 atoms): 19 to 105 s each on 16 vCPUs (AMD EPYC).", "r²SCAN single point, 6 runs (79 to 84 atoms): 8 to 12 s each on 16 vCPUs (AMD EPYC).", "HSE06 single point, 6 runs (79 to 84 atoms): 17 to 25 s each on 16 vCPUs (AMD EPYC)."]}